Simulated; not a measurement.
{"formula": "Sr3La3Sn4", "space_group": "Amm2", "property": "Mössbauer parameters", "of": {"nucleus": "119Sn"}, "method": {"name": "r²SCAN", "program": "dft", "known_error": "In our tests its isomer shifts missed 27 measured ones by 0.12 mm/s on average, and its splittings were typically a quarter off, and too large for tin(II)."}, "notes": ["The parameters are for atoms at rest. Velocities are for the γ ray of 23.87 keV. The splitting has the sign of eQVzz, for the excited level's tabulated quadrupole moment Q of −132 mb (Stone, IAEA, INDC(NDS)-0833, 2021). A site's number counts its element's sites in the structure's order.", "The hyperfine field rests on the calculated magnetic order, leaves out its orbital and dipolar parts, and isn't given as a value. At Sb in Pd₂MnSb it was 15% too large (Phys. Rev. C 13, OSTI 7362589).", "The isomer shift is against CaSnO₃ or SnO₂, from the density at the nucleus by a straight line that is fitted to the measured shifts of 27 sites. How well it ranks similar crystals hasn't been tested.", "Spin–orbit coupling is left out, which can move the gradients at and beside Sn. In our tests it moved some heavy elements' by next to nothing, and Bi's in Bi₂Se₃ by over half.", "The remaining notes are on the crystal's structure and ground state.", "r²SCAN can give a metal moments that are too large, or that the real one lacks, and can choose the wrong order."], "caution": "Some of these results are doubtful; see the notes after them.", "structure": {"cell": {"a": 4.801, "b": 12.004, "c": 12.173}, "sites": [["Sr", "2a", 0, 0, 0], ["Sr", "4e", 0.5, 0.2482, 0.0766], ["La", "2a", 0, 0, 0.6572], ["La", "4d", 0, 0.1724, 0.3289], ["Sn", "2b", 0.5, 0, 0.2145], ["Sn", "2b", 0.5, 0, 0.452], ["Sn", "4e", 0.5, 0.1228, 0.8221]], "relaxed_in": "r²SCAN", "starting_structure": "a calculated one from the Alexandria database"}, "values": {"sites": {"Sn1": {"isomer_shift_mm_per_s": 1.89, "quadrupole_splitting_mm_per_s": -1.61, "Vzz_1e21_V_per_m2": 19.4, "asymmetry": 0.1, "Vzz_axis": "along c (towards a neighbouring Sn)", "contact_hyperfine_field_T": null}, "Sn2": {"isomer_shift_mm_per_s": 1.87, "quadrupole_splitting_mm_per_s": -1.43, "Vzz_1e21_V_per_m2": 17.2, "asymmetry": 0.13, "Vzz_axis": "along c (towards a neighbouring Sn)", "contact_hyperfine_field_T": null}, "Sn3": {"isomer_shift_mm_per_s": 1.89, "quadrupole_splitting_mm_per_s": -1.53, "Vzz_1e21_V_per_m2": 18.5, "asymmetry": 0.03, "Vzz_axis": "towards a neighbouring Sn", "contact_hyperfine_field_T": null}}, "mean_isomer_shift_mm_per_s": 1.89}, "ground_state": {"method": "r²SCAN", "program": "dft", "energy_above_hull_meV_per_atom": 60, "magnetic_order": "ferromagnetic", "kind_of_order_is_decided_in_this_method": false}, "notes_on_the_results": {"notes": ["The run for the nuclei lost most of the crystal's weak moments, so its values aren't those of the magnetic state.", "At Sn1 the calculation gives a contact hyperfine field of zero.", "At Sn2 the calculation gives a contact hyperfine field of zero.", "At Sn3 the calculation gives a contact hyperfine field of zero.", "The remaining notes are on the crystal's structure and ground state.", "The magnetic order is undecided, since the lowest states are too close to rank with confidence.", "In its magnetic order, a distortion shifts atoms by up to 0.05 Å, which is averaged out in the structure that is given."]}, "run_times": {"this_property": ["r²SCAN single point with electric field gradients, 2 runs (10 atoms, spin-polarised): 7.5 min (560 k-points) and 13 min (1,176 k-points) on 16 vCPUs.", "r²SCAN single point, 2 runs (10 atoms, 288 k-points, spin-polarised): 7.9 to 11 min each on 16 vCPUs (AMD EPYC).", "Together these used 10 vCPU-hours."]}}